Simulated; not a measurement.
{"formula": "Ba3SrSn4O12", "space_group": "Pmmm", "property": "Bader charges", "method": {"name": "r²SCAN, with Bader's analysis of the density", "program": "our DFT code", "known_error": "In our tests on over 100 crystals, our DFT code's and VASP's mean charges of an element differed by 0.01 e in the median, and by about 0.3 e at most, in perchlorates, where our DFT code's match a calculation with all the electrons."}, "notes": ["A Bader charge is not an oxidation state: in a salt it's usually smaller, and in an alloy it also counts how the atoms share the space.", "Our own script averages the atoms' charges, and gives any maximum of the density on a bond between two like atoms of a non-metal or metalloid to those atoms.", "The values leave out spin–orbit coupling.", "The remaining notes are on the crystal's structure and ground state.", "The gap of an oxide of Zn, Cd, In or tetravalent Sn in r²SCAN is often half the real one."], "structure": {"cell": {"a": 4.112, "b": 5.82, "c": 11.631}, "sites": [["Ba", "1a", 0, 0, 0], ["Ba", "2r", 0, 0.5, 0.2518], ["Sr", "1c", 0, 0, 0.5], ["Sn", "1f", 0.5, 0.5, 0], ["Sn", "1h", 0.5, 0.5, 0.5], ["Sn", "2s", 0.5, 0, 0.2521], ["O", "1e", 0, 0.5, 0], ["O", "1g", 0, 0.5, 0.5], ["O", "2q", 0, 0, 0.2552], ["O", "4v", 0.5, 0.2458, 0.378], ["O", "4v", 0.5, 0.2498, 0.1258]], "relaxed_in": "r²SCAN", "starting_structure": "a calculated one from the Materials Project"}, "values": {"mean_charges_e": {"Ba": 1.58, "Sr": 1.65, "Sn": 2.6, "O": -1.4}, "mean_basin_volumes_Å3": {"Ba": 21.6, "Sr": 16.9, "Sn": 9.4, "O": 13.3}}, "ground_state": {"method": "r²SCAN", "program": "our DFT code", "energy_above_hull_meV_per_atom": 10, "magnetic_order": "none"}, "run_times": {"this_property": ["Our DFT code, r²SCAN single point with Bader charges (20 atoms, 140 k-points): 40 s on 4 vCPUs (AMD EPYC)."]}}